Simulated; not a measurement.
{"formula": "Sc8NiSn2", "space_group": "C2/m", "property": "electric field gradients and quadrupole couplings", "method": {"name": "r²SCAN", "program": "our DFT code", "known_error": "In our tests on 74 crystals, none a known magnet or with a U, 83 quadrupole couplings lay typically 10% from the measured ones, but small ones can be far off, and in four salts with nearly degenerate d orbitals Fe's Mössbauer splittings were mostly 1.6 to 3 times too large."}, "notes": ["The gradients are for atoms at rest. Vzz is the tensor's principal value of largest size. A coupling is the size of eQVzz/h, for the isotope's tabulated quadrupole moment Q (Stone, IAEA, INDC(NDS)-0833, 2021). A site's number counts its element's sites in the structure's order.", "Spin–orbit coupling is left out, which can move the gradients at and beside Sn. In our tests it moved some heavy elements' by next to nothing, and Bi's in Bi₂Se₃ by over half.", "The gradient at Ni is less sure than the known error says. In our repeats of gradients over 0.3 × 10²¹ V/m² that passed our other checks, our DFT code's and VASP's sizes differed by over a quarter at 17 of 48 sites of Ni and 12 of 44 of Ir, against 4% of all others.", "The gradients are those of the magnetic state, whose order, uneven filling of the orbitals or slight distortion can give a site a gradient or an asymmetry that the structure's symmetry forbids. Where it makes a site's atoms differ, the largest is given. An NQR line leaves out the hyperfine field of that order, which would split it."], "caution": "Some of these results are doubtful; see the notes after them.", "structure": {"cell": {"a": 16.947, "b": 4.941, "c": 6.211, "beta": 110.36}, "sites": [["Sc", "4i", 0.0882, 0, 0.746], ["Sc", "4i", 0.1402, 0, 0.3175], ["Sc", "4i", 0.2879, 0, 0.8708], ["Sc", "4i", 0.4902, 0, 0.7584], ["Ni", "2a", 0, 0, 0], ["Sn", "4i", 0.3272, 0, 0.3732]], "relaxed_in": "r²SCAN", "starting_structure": "a calculated one from the Alexandria database"}, "values": {"sites": {"Sc1": {"Vzz_1e21_V_per_m2": 2.26, "asymmetry": 0.21, "Vzz_axis": "along b", "isotope": "45Sc", "quadrupole_coupling_size_MHz": 12.0, "highest_NQR_line_MHz": 2.56}, "Sc2": {"Vzz_1e21_V_per_m2": -2.37, "asymmetry": 0.24, "Vzz_axis": "towards a neighbouring Ni", "isotope": "45Sc", "quadrupole_coupling_size_MHz": 12.6, "highest_NQR_line_MHz": 2.69}, "Sc3": {"Vzz_1e21_V_per_m2": -1.7, "asymmetry": 0.0, "Vzz_axis": "at 42° to its shortest bond (to Sn)", "isotope": "45Sc", "quadrupole_coupling_size_MHz": 9.03, "highest_NQR_line_MHz": 1.93}, "Sc4": {"Vzz_1e21_V_per_m2": 2.95, "asymmetry": 0.38, "Vzz_axis": "at 68° to its shortest bond (to Ni)", "isotope": "45Sc", "quadrupole_coupling_size_MHz": 15.7, "highest_NQR_line_MHz": 3.31}, "Ni": {"Vzz_1e21_V_per_m2": -7.23, "asymmetry": 0.42, "isotope": "61Ni", "quadrupole_coupling_size_MHz": 28.3, "highest_NQR_line_MHz": 14.6}, "Sn": {"Vzz_1e21_V_per_m2": 5.8, "asymmetry": 0.01}}}, "ground_state": {"method": "r²SCAN", "program": "our DFT code", "energy_above_hull_meV_per_atom": 102, "magnetic_order": "ferromagnetic", "kind_of_order_is_decided_in_this_method": false}, "notes_on_the_results": {"notes": ["At Ni and Sn, a coarser mesh of k-points may change the gradient by up to a quarter, or by 0.04 × 10²¹ V/m² where it is small.", "The remaining notes are on the crystal's structure and ground state.", "The magnetic order is undecided, since the lowest states are too close to rank with confidence. DFT often gives a metal weak moments that the real one lacks, so this one's may not be real."]}, "run_times": {"this_property": ["Our DFT code, r²SCAN single point with electric field gradients, 2 runs (11 atoms, spin-polarised): 47 s (384 k-points) and 77 s (800 k-points) on 16 vCPUs (AMD EPYC)."]}}